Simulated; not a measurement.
{"formula": "MnS", "space_group": "F-43m", "property": "the optical frequencies, with the atoms that move in each", "method": {"name": "lattice dynamics at Γ, starting from the crystal as relaxed in PBE", "program": "our DFT code", "run_in": "PBE", "as_run": ["Our DFT code calculated the vibrations at Γ by perturbation theory in PBE, for the relaxed crystal, in its magnetic order and averaged over that order's domains."], "in_general": "The harmonic frequencies at the zone centre of the primitive cell are calculated in the ground state's own method and magnetic order, for a metal or an insulator. They leave out the longitudinal shift, anharmonicity and the rest of the zone, so they can't show that a crystal is stable. Against 15 or more crystals' measurements, r²SCAN's and HSE06's highest frequency was typically 2 or 3% off, more if soft. Our DFT code gives the force constants, or VASP the forces on displaced atoms, from which our own scripts take them. The scripts impose the crystal's symmetry and the acoustic sum rule, and find the modes."}, "notes": ["Our DFT code calculated the vibrations at Γ by perturbation theory in PBE, for the relaxed crystal, in its magnetic order and averaged over that order's domains."], "structure": {"cell": {"a": 5.476}, "sites": [["Mn", "4a", 0, 0, 0], ["S", "4c", 0.25, 0.25, 0.25]], "relaxed_in": "PBE", "starting_structure": "a measured one from the Crystallography Open Database"}, "values": {"lowest_optical_vibration_at_Γ_in_cm⁻¹": 284, "highest_vibration_at_Γ_without_the_longitudinal_shift_in_cm⁻¹": 284}, "notes_on_the_results": {"notes": ["Optical vibrations at Γ in cm⁻¹: 284 (×3). Its kinetic energy is 63% S and 37% Mn. In a polar crystal these are the transverse frequencies.", "Each element's frequency in cm⁻¹, if one of its atoms moved in every primitive cell, all in step, with the other atoms held, as a root mean square over sites and directions: Mn 173 and S 226. That leaves out the forces between an atom and its own copies, the nearest 3.9 Å away, so an atom that moved alone could be far faster. The root mean square of all the frequencies at Γ, with the three acoustic ones as zero, is 201 cm⁻¹."]}, "run_times": {"this_calculation": ["Our DFT code, PBE DFPT Γ-point phonons with their ground state (8 atoms, 147 k-points, spin-polarised): 37 s on 16 vCPUs (AMD EPYC)."]}}